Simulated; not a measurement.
{"material": "amorphous SnO₂", "defect": "interstitial F", "method": "These results are calculated by density functional theory, in the hybrid HSE06 unless a key names another functional. The film is modelled by 6 periodic cells, with no surface, which were chosen from 8 for a low energy and a wide gap. First the learned potential PET-MAD-S 1.6 quenched them from the melt at about 60 K/ps, with springs to keep hot anions from pairing. r²SCAN then aged each by keeping whichever of over 100 local disturbances lowered it, and r²SCAN+rVV10 relaxed it to zero stress. Plain r²SCAN then relaxed its atoms once more. Each site is a random hollow of a cell. The film only relaxes about the defect, and isn't melted or annealed with it, so an impurity that was there during growth may be bonded otherwise. The search can move the defect by a bond or more, and to another place at each charge. Our plane-wave PAW DFT code relaxed each charge at fixed volume and spin, first in r²SCAN (500 eV) from distorted starts and from the neighbouring charges' structures, and then in HSE06 (450 eV) from the best of those, at the k-point (¼, ¼, ¼), with Γ too for the band edges. Spin–orbit coupling and zero-point motion are left out. Charged cells have Kumagai and Oba's correction, and vertical levels that of Gake et al., both in our own code, with the film's dielectric constants from perturbation theory in r²SCAN, at Γ in one to three of its cells.", "known_error": "In our tests, mostly on vacancies, H and main-group guests in oxides and nitrides, a site's thermodynamic level in HSE06 moved by 0.05 eV in VASP at the same structures (root mean square), by 0.2 in a cell four times as large, and by 0.2 with 60% more starts, which moved a mean of six sites by 0.1. Most hardly moved, and a few by 1 eV or more. Those starts moved HSE06's vertical levels by 0.4 eV, and formation energies in both HSE06 and r²SCAN by 0.2, apart from two sites in Si₃N₄. Where we compared them, HSE06's gaps of such cells lay from about 1.5 eV under measured ones (SiO₂ and AlN) to about 1 over (Nb₂O₅), so whether a level near an edge is in a real film's gap isn't settled.", "check_against_measurements": "In HSE06, eleven vertical levels in amorphous oxides were 0.9 eV from measured absorption, photoemission and detrapping energies (root mean square), which misses our bar of 0.6, though an absorption also has the attraction that these leave out. The error in a change was 1.2 eV, against 2.1 for predicting none. HSE06's thermodynamic levels in two silicate glasses failed against redox potentials in melts: under 80% of pairs were in order, and changes were worse than predicting none. A melt compensates each charge and these cells don't, and the errors follow the defect's charge, by about 1 eV for each unit.", "definitions": "A level is the Fermi level at which two relaxed charges are equal in energy, whatever barrier lies between them. A vertical level keeps the atoms of its first charge, and has no attraction between electron and hole. Each method's edges are its own highest filled and lowest empty levels of the same cell with nothing added. They can be tail states, and they and the film's own traps can lie on the miscoordinated atoms that a fast quench leaves. U is the level at which a charge gains an electron less that at which it loses one. It is given only at sites where every carrier is on or beside the defect, so its mean needn't be the difference of the mean levels. A carrier counts as spread if under about half of it lies in a sphere of 15 atoms' volume. So small a cell can't hold a shallow, hydrogen-like state. A state with no unpaired electron is spin-restricted. Each method has its own state of each charge, which is the lowest that it found, except that one with a spread carrier has to be 0.7 eV lower to count, and one with a carrier trapped elsewhere 0.5 eV. Charges that weren't tried can be lower, as the film itself can trap further carriers. A bond is any contact within 0.45 Å of the covalent radii's sum that no third atom bridges at over 80°. Formation energies have the Fermi level at the method's own valence edge, and exchange atoms with F₂ molecules. They leave out what the glass itself gained, where undoing the defect shows a gain. An atom's spin or share is that in its Voronoi cell.", "charges_tried": ["0", "−1"], "site": "1 of 6", "place_angstrom": [5.4, 9.03, 8.01], "the_host_cells_atoms_by_number_of_bonds_in_r2scan": {"O": {"2": 5, "3": 62, "4": 3}, "Sn": {"5": 4, "6": 29, "7": 2}}, "structure_before_relaxing_made_from_the_r2scan_host": {"lattice_angstrom": [[10.602, -0.053, 0.239], [-0.054, 11.12, -0.264], [0.242, -0.263, 10.924]], "positions_angstrom": {"O1": [1.65, 2.74, 5.68], "O2": [2.66, 5.49, 4.96], "O3": [7.41, 0.37, 5.89], "O4": [7.92, 1.94, 10.71], "O5": [7.89, 7.02, 9.37], "O6": [4.14, 10.23, 9.63], "O7": [2.91, 3.25, 3.35], "O8": [1.44, 6.96, 2.18], "O9": [3.65, 5.37, 1.95], "O10": [7.03, 9.07, 6.51], "O11": [3.47, 8.07, 3.47], "O12": [10.65, 2.33, 10.8], "O13": [3.92, 4.09, 7.29], "O14": [6.04, 5.16, 8.95], "O15": [4.78, 7.56, 8.81], "O16": [5.11, 10.48, 3.61], "O17": [9.92, 7.52, 5.98], "O18": [1.2, 3.6, 8.35], "O19": [5.1, 0.08, 7.73], "O20": [2.6, 2.43, 0.7], "O21": [1.76, 8.04, 5.67], "O22": [6.8, 9.24, 9.36], "O23": [4.66, 9.25, 1.39], "O24": [6.0, 4.23, 0.2], "O25": [6.29, 0.24, 0.86], "O26": [1.23, 9.69, 3.37], "O27": [10.28, 8.67, 0.26], "O28": [3.11, 0.75, 3.04], "O29": [4.24, 9.07, 6.22], "O30": [2.21, -0.26, 6.39], "O31": [0.73, 4.78, 10.64], "O32": [10.18, 0.69, 7.74], "O33": [8.98, 3.09, 8.54], "O34": [6.59, 1.6, 3.68], "O35": [6.72, 6.08, 1.84], "O36": [3.02, 1.63, 8.25], "O37": [5.17, 6.5, 6.67], "O38": [0.28, 1.32, 3.95], "O39": [4.67, 1.36, 5.63], "O40": [7.97, 6.03, 4.22], "O41": [9.54, 6.23, 1.57], "O42": [0.48, 0.4, 1.63], "O43": [7.64, 8.59, 0.93], "O44": [5.81, 3.66, 4.88], "O45": [5.17, 2.55, 1.91], "O46": [4.93, 7.05, 0.31], "O47": [6.6, 2.84, 7.31], "O48": [5.47, 1.95, 9.53], "O49": [8.61, 4.67, 10.46], "O50": [2.73, 6.84, 10.25], "O51": [7.82, 0.35, 8.64], "O52": [9.52, 8.58, 3.3], "O53": [3.47, 4.07, 9.98], "O54": [8.45, 3.22, 2.33], "O55": [2.49, 6.27, 7.48], "O56": [9.6, 10.63, 10.35], "O57": [7.67, 5.95, 6.82], "O58": [8.22, 11.07, 2.39], "O59": [10.66, 5.15, 7.08], "O60": [10.64, 6.65, 9.26], "O61": [1.75, 9.07, 8.59], "O62": [0.66, 3.79, 2.19], "O63": [6.53, 8.31, 3.24], "O64": [2.26, 9.52, 0.71], "O65": [1.62, 0.42, 9.66], "O66": [8.85, 3.56, 5.44], "O67": [9.93, 10.46, 5.32], "O68": [9.52, 8.97, 8.14], "O69": [0.2, 5.81, 4.02], "O70": [4.99, 6.31, 4.19], "Sn71": [1.95, 5.13, 3.09], "Sn72": [6.92, 5.88, 10.75], "Sn73": [9.34, 5.52, 5.63], "Sn74": [7.15, 1.9, 1.73], "Sn75": [8.64, 10.34, 6.86], "Sn76": [3.64, 7.3, 5.5], "Sn77": [6.51, 9.97, 2.09], "Sn78": [0.96, 10.14, 10.61], "Sn79": [3.13, 9.88, 2.65], "Sn80": [7.07, 3.28, 9.33], "Sn81": [10.19, 4.69, 9.04], "Sn82": [4.15, 3.81, 0.77], "Sn83": [4.93, 7.07, 2.36], "Sn84": [4.71, 2.22, 7.49], "Sn85": [6.59, 7.56, 7.84], "Sn86": [0.79, 0.98, 5.91], "Sn87": [2.92, 10.64, 7.94], "Sn88": [4.02, 8.39, 10.51], "Sn89": [3.98, 5.65, 8.75], "Sn90": [5.54, 10.44, 5.61], "Sn91": [6.33, 5.49, 5.34], "Sn92": [4.56, 2.13, 3.8], "Sn93": [0.55, 7.86, 4.03], "Sn94": [9.67, 4.19, 1.18], "Sn95": [8.71, 8.8, 10.06], "Sn96": [9.99, 10.62, 3.24], "Sn97": [6.08, -0.03, 9.67], "Sn98": [1.54, 1.96, 2.46], "Sn99": [2.0, 2.49, 9.81], "Sn100": [9.46, 1.25, 9.55], "Sn101": [8.16, 7.27, 2.6], "Sn102": [7.34, 2.36, 5.42], "Sn103": [0.69, 6.99, 0.25], "Sn104": [2.0, 4.42, 6.6], "Sn105": [0.64, 7.77, 7.4], "F106": [5.4, 9.03, 8.01]}}, "gap_in_hse06_ev": 2.41, "gap_in_r2scan_ev": 1.31, "levels": [{"charges": "0/−1", "above_valence_edge_in_hse06_ev": 1.26, "below_conduction_edge_in_hse06_ev": 1.16, "above_valence_edge_in_r2scan_ev": 0.45, "notes_on_hse06": ["Here the spin changes on the atoms beside the F, and hardly on the F itself."]}], "vertical_levels": [{"from_charge": "0", "to_charge": "−1", "above_valence_edge_in_hse06_ev": 3.04, "below_conduction_edge_in_hse06_ev": -0.63, "notes_on_hse06": ["Here it lies within the conduction band."]}], "states_in_hse06": [{"charge": "0", "unpaired_electrons": 1, "carriers": "on or beside the defect", "lowest_of_the_charges_tried_at_fermi_levels": "below 1.26 eV", "formation_energy_in_hse06_ev": -0.42, "formation_energy_in_r2scan_ev": -0.7, "bonds_of_the_added_F": "Sn at 2.08, Sn at 2.32 Å", "atoms_with_most_spin": [{"atom": "O29", "spin": 0.81, "from_the_added_atom_angstrom": 2.2, "bonds": "Sn at 2.03, Sn at 2.10 Å"}], "other_minima": [{"uncorrected_energy_over_this_in_hse06_ev": -0.23, "unpaired_electrons": 1, "carriers": "some trapped elsewhere in the film"}], "unpaired_electrons_tried_in_either_method": [1], "starts": {"HSE06": 2, "r²SCAN": 19}, "largest_force_ev_per_angstrom": 0.042, "relaxed_positions_of_atoms_that_moved_over_0.15_angstrom": {"O3": [7.48, 0.52, 5.86], "O7": [2.98, 3.1, 3.32], "O11": [3.44, 8.05, 3.28], "O15": [4.95, 7.4, 8.97], "O16": [5.31, 10.8, 3.49], "O23": [4.6, 9.47, 1.28], "O25": [6.45, 0.21, 0.74], "O28": [3.02, 0.6, 3.01], "O29": [4.3, 9.14, 5.23], "O34": [6.66, 1.9, 3.68], "O37": [5.26, 6.72, 6.67], "O44": [5.87, 3.82, 5.09], "O45": [5.16, 2.29, 1.79], "O61": [1.49, 9.17, 8.63], "O64": [2.16, 9.39, 0.6], "O68": [9.37, 8.95, 8.1], "Sn76": [3.57, 7.22, 5.66], "Sn79": [2.96, 9.78, 2.47], "Sn90": [5.67, 10.61, 5.52], "Sn91": [6.36, 5.64, 5.38], "Sn92": [4.59, 1.81, 3.66], "Sn102": [7.35, 2.53, 5.46], "F106": [3.7, 8.87, 7.29]}}, {"charge": "−1", "unpaired_electrons": 0, "lowest_of_the_charges_tried_at_fermi_levels": "above 1.26 eV", "formation_energy_in_hse06_ev": 0.83, "formation_energy_in_r2scan_ev": -0.25, "correction_included_in_hse06_ev": 0.01, "bonds_of_the_added_F": "Sn at 2.05, Sn at 2.33 Å", "unpaired_electrons_tried_in_either_method": [0], "starts": {"HSE06": 1, "r²SCAN": 12}, "largest_force_ev_per_angstrom": 0.024, "relaxed_positions_of_atoms_that_moved_over_0.15_angstrom": {"O7": [2.99, 3.12, 3.31], "O8": [1.35, 6.8, 2.1], "O10": [6.94, 9.19, 6.49], "O11": [3.26, 7.77, 3.33], "O15": [4.94, 7.41, 9.01], "O16": [5.34, 10.88, 3.47], "O23": [4.44, 9.43, 1.49], "O25": [6.4, 0.19, 0.75], "O27": [10.1, 8.64, 0.21], "O28": [3.05, 0.62, 3.18], "O29": [4.2, 9.29, 5.02], "O34": [6.69, 1.94, 3.71], "O37": [5.25, 6.79, 6.64], "O44": [5.85, 3.81, 5.13], "O45": [5.19, 2.3, 1.82], "O46": [4.97, 7.17, 0.47], "O50": [2.82, 6.69, 10.18], "O55": [2.64, 6.26, 7.4], "O61": [1.41, 9.19, 8.57], "O64": [1.96, 9.1, 0.44], "O68": [9.31, 8.94, 8.07], "Sn79": [3.31, 9.78, 3.2], "Sn82": [4.17, 3.66, 0.79], "Sn83": [4.89, 6.93, 2.44], "Sn90": [5.6, 10.58, 5.56], "Sn91": [6.36, 5.63, 5.41], "Sn92": [4.62, 1.9, 3.7], "Sn102": [7.34, 2.52, 5.51], "Sn103": [0.77, 7.12, 0.18], "Sn105": [0.49, 7.86, 7.34], "F106": [3.66, 8.85, 7.35]}}]}